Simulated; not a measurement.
{"formula": "HgCr2Se4", "space_group": "Fd-3m", "property": "the elastic constants, and the bulk, shear and Young's moduli, in a hybrid", "method": {"name": "small strains in a hybrid, starting from the crystal as relaxed in r²SCAN0", "program": "dft", "run_in": "r²SCAN0", "as_run": ["The DFT code strained the relaxed crystal in r²SCAN0. Its stresses aren't corrected for its coarse k-mesh, since r²SCAN may not hold this insulator's state."], "in_general": "The crystal is strained slightly along each independent direction, in the hybrid that relaxed it and its own magnetic order. Each cell's atoms are relaxed on a coarse k-mesh, and r²SCAN's change of stress on a fine one corrects for that, except in a magnetic or correlated insulator, or where a strain nearly closes r²SCAN's gap. The moduli are Hill's means at 0 K. The DFT code relaxes the crystal and each strained cell's atoms, and gives the stresses. Our own scripts combine them and fit the constants."}, "caution": "Some of these results are doubtful; see the notes after them.", "values": {"bulk_modulus_in_GPa": 77, "shear_modulus_in_GPa": 31, "Young's_modulus_in_GPa": 83}, "structure": {"origin_choice": 2, "cell": {"a": 10.797}, "sites": [["Hg", "8a", 0.125, 0.125, 0.125], ["Cr", "16d", 0.5, 0.5, 0.5], ["Se", "32e", 0.2647, 0.2647, 0.2647]], "relaxed_in": "r²SCAN0", "starting_structure": "a calculated one from the Materials Project"}, "notes_on_the_results": {"notes": ["The DFT code strained the relaxed crystal in r²SCAN0. Its stresses aren't corrected for its coarse k-mesh, since r²SCAN may not hold this insulator's state.", "Elastic constants in GPa (atoms relaxed under strains of about 1%): C₁₁ = 105, C₁₂ = 63.3, C₄₄ = 41.5.", "A polycrystal, by Hill's mean: bulk modulus 77.2 GPa, shear modulus 31.5 GPa, Young's modulus 83.2 GPa, Poisson's ratio 0.32."]}, "run_times": {"this_calculation": ["r²SCAN0 relaxation in a fixed cell for the elastic constants, 3 runs (14 atoms, 4×4×4 k-mesh, spin-polarised): from 46 s (2 steps) to 4.7 min (3 steps) on 32 vCPUs, summing to 8.4 min."]}}